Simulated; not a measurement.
{"formula": "YScO3", "space_group": "Ibca", "property": "point defect", "of": {"defect": "Pm on Y's site", "site": ["Y", "8e", 0, 0.25, 0.0361]}, "method": {"name": "r²SCAN supercell at one k-point, searched from several starting structures in PBEsol, corrected for its size, and set against HSE06's band edges, with the 4f electrons of Pm held in the core, as many as Pm³⁺ has", "program": "VASP 6.6.1, with our DFT code for the band edges and the permittivity, and pydefect 0.10.1 for the correction", "known_error": "This sort of defect wasn't checked systematically, but donors' levels deeper than 0.1 eV were 0.4 eV from measured ones on average, and anion vacancies' 0.6 eV; any level at which the 4f shell of Pm gains or loses an electron is missing, and so is any charge that needs one; formation energies were 0.5 eV off for Schottky and Frenkel pairs, nearly all in halides, and a like calculation of neutral oxygen vacancies was 0.8 eV off."}, "notes": ["The 4f electrons of Pm are held in the core, so any band edge, level or trapping that they would bring is left out.", "The remaining notes are on the crystal's structure and ground state.", "The gap in r²SCAN is typically 20 to 30% too narrow, by our tests."], "caution": "Some of these results are doubtful; see the notes after them.", "structure": {"cell": {"a": 10.187, "b": 10.213, "c": 10.293}, "sites": [["Y", "8d", 0.25, 0.0322, 0], ["Y", "8e", 0, 0.25, 0.0361], ["Sc", "8b", 0.25, 0.25, 0.25], ["Sc", "8c", 0.4626, 0, 0.25], ["O", "16f", 0.1098, 0.1505, 0.8744], ["O", "16f", 0.1163, 0.1082, 0.1616], ["O", "16f", 0.1577, 0.1224, 0.6182]], "relaxed_in": "r²SCAN", "starting_structure": "an ordered model of a disordered alloy, made by putting other elements into a structure from the Materials Project or the Crystallography Open Database and relaxing it with the learned potential PET-OMat"}, "values": {"host_band_gap_eV": 5.62, "stable_charges": [0, -1, -2], "further_charges_may_be_stable": true, "transition_levels": [{"charges": "0/-1", "above_valence_band_eV": 5.18, "below_conduction_band_eV": 0.43}, {"charges": "-1/-2", "above_valence_band_eV": 5.25, "below_conduction_band_eV": 0.37}], "formation_energy_with_fermi_level_at_valence_band_top_eV": {"0": 0.44, "-1": 5.63, "-2": 10.88}, "formation_energy_with_fermi_level_in_mid_gap_eV": 0.44, "growth_for_these_energies": {"favours_the_defect": "most", "chemical_potentials_from_elements_at_0_K_eV": {"Pm": 0.0, "Y": -0.3}, "in_equilibrium_with": ["the phases into which the crystal would decompose, in its place", "solid Sc₂O₃ from the Materials Project", "solid Y₃ScO₆ (structure by analogy)", "solid PmScO₃ (structure by analogy)"]}, "unpaired_electrons_outside_4f_shells": {"0": 0, "-1": 1, "-2": 0}}, "ground_state": {"method": "r²SCAN", "program": "our DFT code", "energy_above_hull_meV_per_atom": 38, "magnetic_order": "none"}, "notes_on_the_results": {"notes": ["Charges from +2 to −4 were calculated, in a supercell of 80 atoms whose images lie 10.2 Å apart. There, at one mean-value k-point, away from Γ, VASP relaxed 75 defect structures with PBEsol, and then, with r²SCAN, the best at each charge that the defect held. A relaxation stops, often at its first step in the second functional, once it is predicted to gain under 4 meV more in the first or 8 meV in the second, and that gain is counted. One that runs out of steps may have up to 50 meV left. The size correction (after Kumagai and Oba) uses a static permittivity of 14.6 to 17.7 by axis. Each of two sites of Y had its own search through the charges. The numbers here are for the site Y2, on which the defect costs least in r²SCAN, to within 0.1 eV, in mid-gap.", "Aligned by the mean electrostatic potential, HSE06's valence-band top lies 0.72 eV below r²SCAN's, and its conduction-band bottom 0.36 eV above r²SCAN's, whose gap is 4.54 eV with the supercell's settings. Unless it is said below, a deep level stays put while those edges move, so its depth changes by that edge's shift.", "With r²SCAN, VASP also ran the states that are stable or nearly so in a larger supercell, of 160 atoms whose images lie 14.4 Å apart, but at a charge of −4, a carrier that was held in the first cell didn't stay localised there. So they all keep the first cell's energies, of which that state's is less sure than usual.", "At a charge of 0, it has 6 O at 2.29 to 2.34 Å, where Y had 6 O at 2.23 to 2.27 Å. At a charge of −1, with one unpaired electron and 63% of the atoms' spin on one Sc, one Y and one Pm, it has 6 O at 2.29 to 2.38 Å, where Y had 6 O at 2.23 to 2.27 Å. At a charge of −2, it has 6 O at 2.29 to 2.39 Å, where Y had 6 O at 2.23 to 2.27 Å. At a charge of −3, with one unpaired electron and 33% of the atoms' spin on one Sc, it has 6 O at 2.27 to 2.44 Å, where Y had 6 O at 2.23 to 2.27 Å. At a charge of +1 the defect has the localised hole. It is shared by two O, which close from 2.84 to 2.55 Å and hold 48% and 28% of its orbital.", "At a charge of +2 it or the atoms near it can rearrange, but the best such structure that was found misses being stable by 0.28 eV where it comes nearest: it has 6 O at 2.20 to 2.40 Å, where Y had 6 O at 2.23 to 2.27 Å, and lies 0.4 Å off the site, and 2 O atoms have moved 0.8 to 0.9 Å off their sites, and two O have formed a bond of 1.53 Å.", "These energies put the crystal 38 meV per atom above its competing phases of other formulas, so it is taken as level with them, which narrows the chemical potentials' range or fixes them.", "The following capture's numbers are only for information, and aren't settled, since the energy of one of its two charges isn't. At a charge of +1 the defect can capture an electron from the conduction-band bottom, which frees 4.92 eV. The atoms then move, by 2.0 amu^½ Å in mass-weighted distance, and give 1.07 eV to phonons, so the emission peaks at 3.85 eV. Of that relaxation, 0.32 eV is the correction for the cell's size, mostly for the ions' polarisation beyond it. The motion and its forces are only those within the cell. By the forces that set off that motion, the phonons' mean energy is 55 meV, and so the Huang–Rhys factor is 19. That makes the band 0.57 eV wide at half its height in the cold, and 0.64 eV at 300 K. The two states' parabolas cross 3.5 eV up, which is the classical barrier to capture without light. Any error in HSE06's gap passes into these energies.", "The levels on the other site are only for information, and are from r²SCAN's energies, counted from HSE06's valence-band top. On Y1 it costs 0.01 eV more in mid-gap, and has (+2/+1) unsettled at 0.26 eV; (+1/0) at 0.53 eV; (0/−1) at 5.17 eV; (−1/−2) at 5.26 eV; (−2/−3) at 5.50 eV.", "At a charge of −3, but for the move of the conduction-band bottom to HSE06's, electrons are bound hardly more deeply than in the perfect crystal, if at all, and may lie on the host. So that charge isn't counted. A hole traps itself beside it by 0.70 eV, and in the perfect crystal by 0.61 eV, so the defect hardly binds it, and the energy and levels at a charge of +1 aren't counted. Whether a charge more negative than −2 is stable isn't known, since that turns on an energy that this method can't give.", "These numbers aren't settled, and are only for information. With the Fermi level at the valence-band top, the formation energy came out at 0.02 eV at a charge of +2, −0.26 eV at +1, 16.39 eV at −3 and 22.09 eV at −4. A localised carrier's energy is from an orbital of the distorted cell without it, and moves with its band edge from r²SCAN to HSE06. Counted from the valence-band top, the runs put the level (+1/0) at 0.70 eV and the level (−2/−3) at 5.51 eV.", "O₂ is taken as no richer than at 1000 K and 1 bar, and all else is at 0 K. With the Fermi level less than 0.18 eV below the conduction-band bottom its energy is below zero, so it would form until it had pushed the Fermi level back.", "By this method, the last electron at a charge of −1 and −2 is bound hardly more deeply, if at all, than one that traps itself in the perfect crystal, which gains 0.47 eV with its self-interaction avoided. So it may belong or pass to the host, and those charges may not be stable. The charge −1 is stable by only 0.03 eV, which is within this method's error, so it may not be stable at all. An electron that might trap itself beside it wasn't sought. Only the nearest neighbours are listed, so longer bonds may be left out. An element's sites are numbered in the order in which the structure lists them. HSE06 often makes so wide a gap too narrow, by a few tenths of an eV or, in the widest, by over 2 eV, so levels may lie further from one edge or both than is given, and one just inside the true gap may be missed. The edges' error also passes into the formation energies of charged states, and of those with a shallow or localised carrier.", "The remaining notes are on the crystal's structure and ground state.", "Another structure of this formula, one from the Materials Project in space group Pnma, lies 23 meV per atom below the crystal."]}, "run_times": {"this_property": ["Our DFT code, r²SCAN single point (40 atoms, 3×3×3 k-mesh): 17 s on 4 vCPUs (AMD EPYC).", "Our DFT code, HSE06 single point with band energies (40 atoms, 16 k-points, bands at 5 k-points): 5.4 min on 16 vCPUs (Intel Xeon).", "Our DFT code, r²SCAN single point with band energies (40 atoms, 32 k-points, bands at 4 k-points): 28 s on 4 vCPUs (Intel Xeon 6975P-C).", "Our DFT code, r²SCAN DFPT Γ-point phonons, permittivity and Born charges with their ground state (40 atoms, 3×3×3 k-mesh, further k-points of its own for the field's response): 7 s on one H100 GPU.", "pydefect, finite-size charge corrections, 95 runs: 2 to 6 s each on 4 vCPUs (AMD EPYC), summing to 4.2 min.", "Its runs, timed or not, include those on the perfect crystal, and any on an element, but not those behind its hull of competing phases."]}}